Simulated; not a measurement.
{"formula": "GaNbO4", "space_group": "C2/m", "property": "effective masses", "method": {"name": "r²SCAN without spin–orbit coupling or phonons, as the bare bands' conductivity masses, averaged over each edge's carriers at 300 K", "program": "The DFT code and BoltzTraP2 26.3.1"}, "notes": ["A carrier's mass is the harmonic mean over directions.", "The distance to the next band is the least at one k-point, among the states within 0.1 eV of the edge.", "Values are capped at 50 mₑ. A heavier mass is only rough, and the interpolation's noise can make it far too light.", "Coordinates of k are in the reciprocal axes of the conventional cell.", "The remaining notes are on the crystal's structure and ground state.", "In a wide-gap oxide of Ti, V, Nb, Ta, Mo or W, the gap in r²SCAN is typically 0 to 15% below the measured edge of absorption, by our tests."], "caution": "Some of these results are doubtful; see the notes after them.", "values": {"electron_mass_mₑ": 1.8, "electron_masses_by_direction_mₑ": {"along b": 0.75, "at 33° from the normal to the ab plane": 3.4, "at 33° from a": "over 50"}, "electron_density_of_states_mass_mₑ": 5.1, "effective_density_of_conduction_states_at_300_K_per_cm3": 2.9e+20, "conduction_bottom_at": "near k = (0.52, 0, 0.24)", "distance_to_the_next_conduction_band_eV": 0.31, "hole_mass_mₑ": 3.3, "hole_masses_by_direction_mₑ": {"along b": 1.3, "at 5° from a": 14, "at 5° from the normal to the ab plane": 20}, "hole_density_of_states_mass_mₑ": 9.7, "effective_density_of_valence_states_at_300_K_per_cm3": 7.6e+20, "valence_top_at": "near k = (0, 0.53, 0)", "distance_to_the_next_valence_band_eV": 0.01}, "structure": {"cell": {"a": 12.491, "b": 3.795, "c": 6.622, "beta": 107.9}, "sites": [["Ga", "4i", 0.1976, 0, 0.316], ["Nb", "4i", 0.1035, 0, 0.7323], ["O", "4i", 0.0543, 0, 0.3649], ["O", "4i", 0.1379, 0, 0.0162], ["O", "4i", 0.259, 0, 0.6454], ["O", "4i", 0.3621, 0, 0.2979]], "relaxed_in": "r²SCAN", "starting_structure": "a measured one from the Crystallography Open Database"}, "ground_state": {"method": "r²SCAN", "program": "dft", "energy_above_hull_meV_per_atom": 0, "magnetic_order": "none"}, "notes_on_the_results": {"notes": ["Electrons, whose edge lies at a point near k = (0.52, 0, 0.24): 0.75 mₑ along b, 3.36 at 33° from the normal to the ab plane and 250 at 33° from a, with a harmonic mean of 1.84. Their density-of-states mass, with all bands and valleys, is 5.06 mₑ. At the edge's own wavevector, the next band lies 0.57 eV higher. Among the states within 0.1 eV of the edge, that vertical distance falls to about 0.31 eV.", "The remaining notes are on the crystal's structure and ground state.", "The crystal's relaxation began in space group C2 with 12 atoms in the primitive cell, and ended within 0.03 Å of the higher symmetry of space group C2/m."], "on_the_method": {"known_error": "We have no test on bands as narrow as its holes', whose masses depend strongly on the functional, and whose real carriers often hop as small polarons, while in our tests the electrons' masses of 12 semiconductors were 8% off HSE06's."}}, "run_times": {"this_property": ["r²SCAN single point with band energies, 5 runs (12 atoms, 72 k-points): from 6 s (bands at 109 k-points) to 20 s (bands at 258 k-points) on 16 vCPUs (Intel Xeon), summing to 68 s.", "r²SCAN single point with band energies (12 atoms, 72 k-points, bands at 2 k-points): 11 s on 4 vCPUs (Intel Xeon).", "BoltzTraP2, band interpolation and Boltzmann transport (12 atoms, 6 bands, 616 irreducible k-points): 11 s on 4 vCPUs (AMD EPYC).", "Together these used 20 vCPU-minutes."]}}